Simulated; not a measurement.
{"formula": "PbFeGe3O7(OH)2·H2O", "space_group": "P2_1/m", "property": "altermagnetism and spin splitting", "method": {"name": "r²SCAN+U (U = 2.5 eV on Fe)", "program": "dft", "known_error": "Its classing of a given order agreed with a second analysis for all 137 antiferromagnets in our tests, so it is as sure as the calculated order and structure."}, "notes": ["The values leave out spin–orbit coupling.", "The remaining notes are on the crystal's structure and ground state.", "In our tests on oxides, the gap in r²SCAN with a U missed measured ones by 0.5 eV on average, and was about as often too wide as too narrow.", "With spin–orbit coupling a gap in r²SCAN+U is usually too narrow, so it needn't be nearer the real one than the gap without.", "r²SCAN+U can choose the wrong magnetic order, or give one to a crystal that really has none."], "caution": "The crystal's structure or ground state is in some doubt; see the notes after the results.", "structure": {"cell": {"a": 5.414, "b": 13.59, "c": 5.91, "beta": 111.95}, "sites": [["Pb", "2e", 0.3234, 0.25, 0.149], ["Fe", "2a", 0, 0, 0], ["Ge", "2d", 0.5, 0, 0.5], ["Ge", "4f", 0.0023, 0.629, 0.4639], ["O", "2e", 0.0735, 0.25, 0.4739], ["O", "2e", 0.6834, 0.25, 0.9559], ["O", "4f", 0.1387, 0.1129, 0.8514], ["O", "4f", 0.1596, 0.0616, 0.3749], ["O", "4f", 0.3469, 0.6111, 0.5999], ["O", "4f", 0.3965, 0.5565, 0.1893], ["H", "4f", 0.3457, 0.6906, 0.1447], ["H", "4f", 0.4552, 0.0601, 0.867]], "relaxed_in": "r²SCAN+U (U = 2.5 eV on Fe)", "starting_structure": "a measured one from the Crystallography Open Database"}, "values": {"is_altermagnet": false, "largest_spin_moment_within_a_sphere_μB": 3.45, "best_other_order_less_best_altermagnet_meV_per_magnetic_atom": -2.3}, "ground_state": {"method": "r²SCAN+U", "program": "dft", "energy_above_hull_meV_per_atom": 0, "magnetic_order": "antiferromagnetic"}, "notes_on_the_results": {"notes": ["In the calculated order, spins are parallel out to 5.41 Å, and opposed in all of the Fe–Fe pairs at 5.91 Å and in all at 6.35 Å. The real crystal's pattern can be another.", "It isn't an altermagnet, since a translation takes one spin's atoms to the other's, which makes the two spins' bands the same at every k-point. Of the orders that were searched, the best altermagnet lies 2.3 meV per Fe higher. That compares the best order of each sort on the structure and k-points of the search's rougher runs, and so leaves out what each gains by relaxing.", "The remaining notes are on the crystal's structure and ground state.", "The ground state's band edges weren't searched for again with spin–orbit coupling, so its gap with that may be too wide."]}}